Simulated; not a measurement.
{"formula": "CaBiIn2O6", "space_group": "R3", "property": "band gap", "method": {"name": "HSE06, without phonons or spin–orbit coupling, but for the values that name the coupling", "program": "dft", "known_error": "We have no test on such magnets, and in our tests on 44 magnetic insulators of 3d metals HSE06 missed the measured gap by 0.7 eV on average."}, "notes": ["Whether the gap is direct is judged in the zone of the magnetic cell, which is twice as large as the crystal's primitive cell and folds its bands.", "That is with the moments along c, and is only an estimate, since a magnet's band edges may be other states in the two methods.", "The remaining notes are on the crystal's structure and ground state.", "r²SCAN can choose the wrong magnetic order, or give one to a crystal that really has none."], "caution": "The crystal's structure or ground state is in some doubt; see the notes after the results.", "structure": {"cell": {"a": 5.694, "c": 14.73}, "sites": [["Ca", "3a", 0, 0, 0], ["Bi", "3a", 0, 0, 0.492], ["In", "3a", 0, 0, 0.2783], ["In", "3a", 0, 0, 0.7794], ["O", "9b", 0.0255, 0.3089, 0.8797], ["O", "9b", 0.0328, 0.7347, 0.3848]], "relaxed_in": "r²SCAN", "starting_structure": "a calculated one from the Alexandria database"}, "values": {"band_gap_eV": 0.82, "gap_type": "indirect", "least_direct_gap_eV": 1.22, "band_gap_with_spin_orbit_eV": 0.81, "sizes_of_the_largest_moments_within_atomic_spheres_μB": {"O": 0.19, "Bi": 0.12}}, "ground_state": {"method": "r²SCAN", "program": "dft", "energy_above_hull_meV_per_atom": 61, "band_gap_eV": 0.18, "band_gap_with_spin_orbit_eV": 0.17, "magnetic_order": "antiferromagnetic"}, "notes_on_the_results": {"notes": ["The gap with spin–orbit coupling is HSE06's, less the 0.01 eV that the coupling takes from the gap in r²SCAN on this structure.", "The coupling changes the ground state's gap by at most a third, and on average narrows its direct gaps by under a third of the least one, so the bands are taken not to be inverted by it.", "The remaining notes are on the crystal's structure and ground state.", "By the formula's charges, its Bi has a partly filled s shell, so in the real crystal those ions may split into two valences, and have no moments. In our tests the lowest forms of BaBiO₃, SrBiO₃ and BiO₂ had two Bi sites and no moments."]}, "run_times": {"this_property": ["HSE06 single point with band energies, 2 runs (20 atoms, 32 k-points, bands at 3 k-points, spin-polarised): 43 s to 1.8 min each on 16 vCPUs."]}}